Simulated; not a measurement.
{"formula": "La2Pr2O4Se3", "space_group": "Amm2", "property": "effective masses", "method": {"name": "r²SCAN without spin–orbit coupling or phonons, as the bare bands' conductivity masses, averaged over each edge's carriers at 300 K", "program": "Our DFT code and BoltzTraP2 26.3.1", "known_error": "We have no test with 4f electrons in the core, and in our tests against HSE06 with spin–orbit coupling, r²SCAN's mean masses were 8% off for the electrons of 12 semiconductors and 13% off for the holes of nine, which were mostly too light."}, "notes": ["A carrier's mass is the harmonic mean over directions.", "The distance to the next band is the least at one k-point, among the states within 0.1 eV of the edge.", "Real 4f levels, which are left out, can lie within the gap, and then take the place of a band edge.", "Coordinates of k are in the reciprocal axes of the conventional cell.", "The remaining notes are on the crystal's structure and ground state.", "Pr is calculated as trivalent, with its 4f electrons held in the core, so their moment and levels are left out. Its PAW file is pslibrary's, regenerated with an added f projector that was set by agreement with VASP.", "Pr's filled 4f level can really lie above the anions' bands, and narrow the gap greatly.", "The gap in r²SCAN is typically 20 to 30% too narrow, by our tests."], "caution": "Some of these results are doubtful; see the notes after them.", "values": {"electron_mass_mₑ": 0.28, "electron_masses_by_direction_mₑ": {"along a": 0.1, "along b": 1.6, "along c": 2.7}, "electron_density_of_states_mass_mₑ": 0.68, "effective_density_of_conduction_states_at_300_K_per_cm3": 1.4e+19, "conduction_bottom_at": "zone-boundary point k = (0.5, 0, 0)", "distance_to_the_next_conduction_band_eV": 1.28, "hole_mass_mₑ": 0.54, "hole_masses_by_direction_mₑ": {"along a": 0.22, "along b": 1.2, "along c": 7.8}, "hole_density_of_states_mass_mₑ": 2.5, "effective_density_of_valence_states_at_300_K_per_cm3": 9.9e+19, "valence_top_at": "zone-boundary point k = (0.5, 0, 0)", "distance_to_the_next_valence_band_eV": 0.0}, "structure": {"cell": {"a": 8.551, "b": 4.08, "c": 13.171}, "sites": [["La", "2a", 0, 0, 0], ["La", "2b", 0.5, 0, 0.0185], ["Pr", "4c", 0.236, 0, 0.6846], ["O", "2a", 0, 0, 0.5865], ["O", "2b", 0.5, 0, 0.6162], ["O", "4c", 0.244, 0, 0.0888], ["Se", "2a", 0, 0, 0.3081], ["Se", "4c", 0.3547, 0, 0.3542]], "relaxed_in": "r²SCAN", "starting_structure": "a calculated one from the Open Quantum Materials Database"}, "ground_state": {"method": "r²SCAN", "program": "our DFT code", "energy_above_hull_meV_per_atom": 0, "magnetic_order_without_4f_moments": "none"}, "notes_on_the_results": {"notes": ["HSE06 puts the valence top near k = (0.5, 0.37, 0.96), so the holes' masses may differ from these."]}, "run_times": {"this_property": ["Our DFT code, r²SCAN single point with band energies (11 atoms, 48 k-points, bands at 56 k-points): 46 s on 4 vCPUs (Intel Xeon).", "Our DFT code, r²SCAN single point with band energies, 5 runs (11 atoms, 48 k-points): from 23 s (bands at 179 k-points) to 53 s (bands at 248 k-points) on 16 vCPUs (Intel Xeon), summing to 2.8 min.", "BoltzTraP2, band interpolation and Boltzmann transport (11 atoms, 3 bands, 699 irreducible k-points): 21 s on 4 vCPUs (AMD EPYC).", "Together these used 50 vCPU-minutes."]}}